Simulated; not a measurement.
{"formula": "C6H4N10S2Zn", "space_group": "C2/c", "property": "lattice thermal conductivity", "of": {"temperature_K": 300}, "method": {"name": "the phonons' Boltzmann equation with three-phonon, four-phonon and isotope scattering, and wave-like tunnelling between branches, on forces from r²SCAN+rVV10", "program": "The DFT code, phono3py 4.13 and FourPhonon 1.3, with our own scripts for the force constants", "known_error": "In our tests near 300 K, some in PBEsol, crystals that were too anharmonic for this method or had imaginary modes came out at 0.3 to 4 times the measured value."}, "notes": ["An element's sites are numbered in the order in which the structure lists them.", "Wavevectors q are in the reciprocal axes of the conventional cell.", "The remaining notes are on the crystal's structure and ground state.", "The gap in r²SCAN+rVV10 is typically 20 to 30% too narrow, by our tests."], "caution": "Some of these results are doubtful; see the notes after them.", "values": {"conductivity_W_per_m_K": null}, "structure": {"cell": {"a": 11.827, "b": 5.728, "c": 17.767, "beta": 106.96}, "sites": [["Zn", "4e", 0, 0.2337, 0.25], ["C", "8f", 0.0428, 0.0763, 0.6201], ["C", "8f", 0.1518, 0.5098, 0.8852], ["C", "8f", 0.2268, 0.2239, 0.8329], ["N", "8f", 0.0213, 0.0634, 0.1627], ["N", "8f", 0.126, 0.4579, 0.3094], ["N", "8f", 0.1735, 0.3625, 0.7758], ["N", "8f", 0.2158, 0.3089, 0.9027], ["N", "8f", 0.2403, 0.3061, 0.0274], ["H", "8f", 0.1265, 0.3807, 0.4269], ["H", "8f", 0.2255, 0.4346, 0.1711], ["S", "8f", 0.0701, 0.2688, 0.5619]], "relaxed_in": "r²SCAN+rVV10", "starting_structure": "a measured one from the Crystallography Open Database"}, "ground_state": {"method": "r²SCAN+rVV10", "program": "dft", "energy_above_hull_meV_per_atom": 388, "magnetic_order": "none"}, "notes_on_the_results": {"notes": ["The conductivity isn't settled, since the calculation gives its phonons a mean width of 29.2% of their frequencies, counting none as over 100%, which is too wide for the method, whose limit is 8%. That width may be the method's error, since the crystal has stiff bonds, with phonons up to 3268 cm⁻¹, and where such bonds swing, as in a molecular ion, this method can overstate four-phonon scattering. Without four-phonon scattering, whose calculated rates are unsure once they are so high, the mean width would be 3.9%. The fitted force constants give no imaginary phonon.", "Much of the heat would pass by tunnelling between modes, which this method overestimates in a crystal of weakly bound layers, chains or molecules. The solution itself came to 0.83 W/(m K), as a mean over directions. That and the figures below may be far off, and count as no values. In our tests, crystals that were too anharmonic mostly came out at 0.4 to 0.9 times their measured conductivities, but CuI at 4 times. The force constants were fitted to the forces in 70 randomly displaced supercells, with Born charges found by perturbation theory with r²SCAN.", "By direction, the solution came to 0.53 W/(m K) along a, 0.96 along b and 1.09 along c, and its principal values are 0.46, 0.96 and 1.09. The lowest lies 2° from the normal to b and c. The lowest isn't settled, since much of it is tunnelling between modes, which this method overestimates across weakly bound layers or chains. The middle principal value, 0.96, may be too high, since 93% of it is tunnelling between modes, which this method overestimates across weakly bound chains or molecules.", "The heat capacity is 1.65 MJ/(m³ K). In displacements as large as classical thermal motion's, the cubic forces are 13% of the harmonic ones. The strongest bonds set that figure, which says little of a loosely held atom. Over all the modes, most of which carry little heat, the phonons' widths are on average 29.2% of their frequencies, and would be 3.9% without four-phonon scattering. Four-phonon collisions make 69% of the scattering of those that carry the heat.", "Half of the heat is carried by phonons below 31 cm⁻¹, and nine tenths below 213, in a spectrum that reaches 3268 and whose widest gap runs from 2152 to 3198. Half is carried by free paths of over 1.4 nm, in modes that hold 0.89% of the heat capacity. Half is carried by phonons that are faster than 1.7 km/s, and half by those that live longer than 0.76 ps. These medians follow whichever modes still carry the heat, so more scattering can raise them.", "By frequency, in steps of 50 cm⁻¹ from zero, the shares of the heat are 66, 15, 4, 2, 3, 1 and 4%, with 4% above 350. By branch, counted from the lowest at each wavevector, the first 6 carry 35, 20, 5, 5, 4 and 2%, and the other 132 together 28%.", "These are the 8 modes with the largest shares of the heat on this mesh of 90 wavevectors, each with its number of equivalent wavevectors, its frequency, speed and lifetime, and their joint share: branch 1 at q = (1/3, 0, 0), ×2, 15 cm⁻¹, 3.8 km/s, 2.5 ps, 12.1%; branch 2 at q = (1/3, 0, 0), ×2, 22 cm⁻¹, 2.2 km/s, 3.0 ps, 5.0%; branch 1 at q = (0, 0, 1/3), ×2, 7 cm⁻¹, 1.7 km/s, 6.4 ps, 4.0%; branch 1 at q = (0, 1/5, 0), ×2, 21 cm⁻¹, 2.0 km/s, 2.2 ps, 4.0%; branch 2 at q = (1/3, 0, −1/3), ×2, 23 cm⁻¹, 2.3 km/s, 2.0 ps, 3.8%; branch 1 at q = (1/3, 1/5, 0), ×4, 22 cm⁻¹, 1.7 km/s, 1.2 ps, 2.2%; branch 1 at q = (1/3, 1/5, −1/3), ×4, 22 cm⁻¹, 1.7 km/s, 1.1 ps, 2.1%; branch 1 at q = (1/3, 0, −1/3), ×2, 23 cm⁻¹, 2.7 km/s, 0.76 ps, 2.0%. The modes nearest Γ also stand for the longer waves that the mesh misses, so their shares, and those of the lowest frequencies, depend on the mesh. The four-phonon rates are sampled at random, so the lifetime and share of a mode that is scattered mostly that way can be far off.", "It would be 43% higher without four-phonon scattering, the same with one isotope of each element, and the same by relaxation times, which treat every collision as resisting the flow. Tunnelling between modes gives 90% of it, or 0.75 W/(m K), which is left out of the shares of the heat above. In grains of 100 nm, whose walls scatter every phonon, it is 0.83 W/(m K), or 100% as much. That includes 0.75 W/(m K) of tunnelling, which was calculated again with the walls' scattering added to the modes' widths. Of the heat in those grains, tunnelling aside, half is carried below 36 cm⁻¹ and nine tenths below 223, and the lowest three branches carry 59%. Tunnelling isn't calculated again for the mean values without four-phonon scattering and with one isotope of each element, but is held at 0.75 W/(m K).", "By the fitted force constants, the lowest optical mode at Γ is 34 cm⁻¹, moving the atoms mostly along a, with 40% of its kinetic energy on N (14% on N3 and 13% on N1), 26% on Zn, 20% on C and 13% on S; and the lowest mode of the waves that double the cell, at q = (0, 0, 1/2), is 8 cm⁻¹, with 41% of its kinetic energy on N (11% on N3 and 10% on N1), 24% on Zn, 20% on C and 14% on S. Under 40 cm⁻¹ the fit can be off by tens of cm⁻¹, and can hide a weak instability. A mode can be low because its atoms are heavy, so these shares needn't show which atom is held most loosely.", "At 300 K its phonons are strongly damped. Heat then also shifts their frequencies, which is left out, and can change the value by a third or more. The widths and the four-phonon share may be too high, and the conductivity too low, since the crystal has stiff bonds, with phonons up to 3268 cm⁻¹, and where such bonds swing, as in a molecular ion, this method can overstate four-phonon scattering. Hydrogen's zero-point motion is large, and its effect on the force constants is left out. In our test, r²SCAN gave LiH 1.5 times its measured conductivity, and NaH 3 times a pressed pellet's.", "In its harmonic spectrum, by frozen waves, a mode at Γ or on the zone's boundary is too soft, beside the calculation's noise, to be sure of its frequency or that it's real."]}, "run_times": {"this_property": ["Drawing of randomly displaced supercells: 7 s on 4 vCPUs (Intel Xeon).", "r²SCAN+rVV10 single point, 74 runs: from 9 s (138 atoms, 3 k-points) to 62 s (138 atoms, 18 k-points) on 16 vCPUs, summing to 27 min.", "r²SCAN DFPT permittivity and Born charges with their ground state (46 atoms, 36 k-points, further k-points of its own for the field's response): 26 s on 16 vCPUs (AMD EPYC).", "phono3py and FourPhonon, phonon Boltzmann transport with three-phonon scattering and randomly sampled four-phonon processes, after a fit of force constants to given forces (46 atoms, 90 three-phonon q-points): 26 min on 16 vCPUs (AMD EPYC).", "Together these used 14 vCPU-hours."]}}